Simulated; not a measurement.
{"formula": "Ca2Au9Bi", "space_group": "R-3m", "property": "Mössbauer parameters", "of": {"nucleus": "197Au"}, "method": {"name": "r²SCAN", "program": "dft", "known_error": "Those of linear gold(I) were 11 to 38% too small, and those of square-planar gold(III) up to 1.9 mm/s off, most of all where the measured one is near zero."}, "notes": ["Spin–orbit coupling is left out, which can move the gradients at and beside Au and Bi. In our tests it moved some heavy elements' by next to nothing, and Bi's in Bi₂Se₃ by over half."], "values": {"sites": {"Au1": {"isomer_shift_mm_per_s": null, "quadrupole_splitting_mm_per_s": -3.17, "Vzz_1e21_V_per_m2": -29.8, "asymmetry": 0, "Vzz_axis": "along c"}, "Au2": {"isomer_shift_mm_per_s": null, "quadrupole_splitting_mm_per_s": -1.39, "Vzz_1e21_V_per_m2": -13.1, "asymmetry": 0, "Vzz_axis": "along c"}, "Au3": {"isomer_shift_mm_per_s": null, "quadrupole_splitting_mm_per_s": -2.67, "Vzz_1e21_V_per_m2": -23.0, "asymmetry": 0.78, "Vzz_axis": "at 40° to its shortest bond (to Au)"}}}, "structure": {"cell": {"a": 5.651, "c": 27.186}, "sites": [["Ca", "6c", 0, 0, 0.365], ["Au", "3a", 0, 0, 0], ["Au", "6c", 0, 0, 0.1669], ["Au", "18h", 0.1638, 0.8362, 0.7476], ["Bi", "3b", 0, 0, 0.5]], "relaxed_in": "r²SCAN", "starting_structure": "a calculated one from the Alexandria database"}, "ground_state": {"method": "r²SCAN", "program": "dft", "energy_above_hull_meV_per_atom": 55, "magnetic_order": "none"}, "notes_on_the_results": {"notes": ["The parameters are for atoms at rest. Velocities are for the γ ray of 77.3 keV. The splitting has the sign of eQVzz, for the ground level's tabulated quadrupole moment Q of +547 mb (Stone, IAEA, INDC(NDS)-0833, 2021). A site's number counts its element's sites in the structure's order.", "At Au1 the isomer shift comes out as +2.11 mm/s.", "At Au2 the isomer shift comes out as +0.21 mm/s.", "At Au3 the isomer shift comes out as +1.66 mm/s.", "By Löwdin's projections in the DFT code, Au1's d orbitals hold 9.71 electrons, and dxy + dx²−y² − (dxz + dyz)/2 − dz² is +0.04, with z along the axis of Vzz; Au2's d orbitals hold 9.78 electrons, and dxy + dx²−y² − (dxz + dyz)/2 − dz² is +0.02, with z along the axis of Vzz; Au3's d orbitals hold 9.72 electrons, and dxy + dx²−y² − (dxz + dyz)/2 − dz² is +0.03, with z along the axis of Vzz. These counts move charge from anions to cations, so they compare only between sites with like neighbours, and to about 0.03 electron. A positive imbalance makes Vzz more positive, but uneven p orbitals, which aren't counted, often outweigh it.", "The isomer shift is against a source in Pt, from the density at the nucleus by a straight line that is fitted to the measured shifts of 12 sites. It misses those by nearly a fifth of their range, so the shift isn't given as a value."]}, "run_times": {"this_property": ["r²SCAN single point with electric field gradients (12 atoms, 864 k-points): 78 s on 4 vCPUs (Intel Xeon).", "r²SCAN single point with electric field gradients on a coarser k-mesh as a check (12 atoms, 392 k-points): 47 s on 4 vCPUs (Intel Xeon).", "r²SCAN single point (12 atoms, 392 k-points): 61 s on 4 vCPUs (Intel Xeon).", "Together these used 12 vCPU-minutes."]}}